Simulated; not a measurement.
{"formula": "Li2PdP2O7", "space_group": "Imma", "property": "lattice thermal conductivity", "of": {"temperature_K": 600}, "method": {"name": "the phonons' Boltzmann equation with three-phonon, four-phonon and isotope scattering, and wave-like tunnelling between branches, on forces from r²SCAN", "program": "The DFT code, phono3py 4.13 and FourPhonon 1.3, with our own scripts for the force constants", "known_error": "In our test of r²SCAN near 300 K on 7 crystals with such strongly damped phonons, it was typically a factor of 1.4 from the measured value, and mostly too low."}, "notes": ["The crystal is taken as perfectly ordered, and any mixing of its elements on one kind of site, as in a solid solution, would usually lower the conductivity, and greatly if their masses differ widely.", "The conductivity is a mean over directions, for the perfect lattice as it is at 0 K, whether or not that survives to this temperature.", "The force constants were fitted to the forces in 58 randomly displaced supercells, with Born charges found by perturbation theory with r²SCAN.", "The strongest bonds set the cubic forces' share, which says little of a loosely held atom.", "The carriers' medians are weighted by the heat that each mode carries, and that of the free path needn't be the product of the other two. These medians follow whichever modes still carry the heat, so more scattering can raise them.", "Branches are counted from the lowest at each wavevector.", "The phonons' mesh has 294 wavevectors, and a listed mode's share of the heat is that of all its equivalent wavevectors together. The modes nearest Γ also stand for the longer waves that the mesh misses, so their shares, and those of the lowest frequencies, depend on the mesh. The four-phonon rates are sampled at random, so the lifetime and share of a mode that is scattered mostly that way can be far off.", "Tunnelling between branches is in the conductivity, and is left out of the shares of the heat and of the medians.", "An element's sites are numbered in the order in which the structure lists them.", "Wavevectors q are in the reciprocal axes of the conventional cell. After ≡ comes the shortest equivalent one.", "The remaining notes are on the crystal's structure and ground state.", "In our tests on compounds of Rh, Ir, Pd, Pt or Au with oxygen or a halogen, the gap in r²SCAN was typically 30 to 50% narrower than HSE06's, which may itself be too wide."], "caution": "Some of these results are doubtful; see the notes after them.", "values": {"conductivity_W_per_m_K": 2.4, "conductivity_by_axis_W_per_m_K": {"a": 2.2, "b": 3.3, "c": 1.7}, "isotopically_pure_conductivity_W_per_m_K": 2.4, "conductivity_in_100_nm_grains_W_per_m_K": 2.1, "conductivity_by_axis_within_one_100_nm_grain_W_per_m_K": {"a": 1.9, "b": 2.9, "c": 1.4}, "frequency_below_which_heat_is_carried_in_100_nm_grains_cm-1": {"50%": 62, "90%": 280}, "percent_of_heat_by_the_lowest_three_branches_in_100_nm_grains": 61, "lattice_thermal_diffusivity_mm2_per_s": 0.83, "isochoric_heat_capacity_MJ_per_m3_K": 2.88, "heat_carriers": {"median_free_path_nm": 13, "median_speed_km_per_s": 2.4, "median_lifetime_ps": 4.6, "percent_of_heat_capacity_that_carries_half_the_heat": 1.0}, "frequency_below_which_heat_is_carried_cm-1": {"50%": 58, "90%": 233}, "percent_of_heat_by_frequency_cm-1": {"0 to 50": 40, "50 to 100": 34, "100 to 150": 10, "150 to 200": 5, "200 to 250": 2, "250 to 300": 2, "300 to 350": 1, "350 to 400": 1, "over 400": 5}, "percent_of_heat_by_branch": {"1": 26, "2": 16, "3": 25, "4": 3, "5": 4, "6": 3, "7 to 72": 23}, "modes_that_carry_the_most_heat": [{"branch": 3, "at": "q = (1/7, 1/3, 1/7)", "equivalent_wavevectors": 8, "frequency_cm-1": 62, "speed_km_per_s": 4.9, "lifetime_ps": 4.6, "percent_of_heat": 3.2}, {"branch": 3, "at": "q = (0, 0, 1/7)", "equivalent_wavevectors": 2, "frequency_cm-1": 21, "speed_km_per_s": 3.0, "lifetime_ps": 40, "percent_of_heat": 2.8}, {"branch": 3, "at": "q = (1/7, 1/3, 0)", "equivalent_wavevectors": 4, "frequency_cm-1": 60, "speed_km_per_s": 5.6, "lifetime_ps": 5.1, "percent_of_heat": 2.7}, {"branch": 1, "at": "q = (1/7, 0, 0)", "equivalent_wavevectors": 2, "frequency_cm-1": 16, "speed_km_per_s": 2.4, "lifetime_ps": 41, "percent_of_heat": 2.2}, {"branch": 3, "at": "q = (0, 1/3, 0)", "equivalent_wavevectors": 2, "frequency_cm-1": 57, "speed_km_per_s": 6.1, "lifetime_ps": 5.2, "percent_of_heat": 2.1}, {"branch": 1, "at": "q = (1/7, 1/3, 0)", "equivalent_wavevectors": 4, "frequency_cm-1": 29, "speed_km_per_s": 2.6, "lifetime_ps": 19, "percent_of_heat": 2.1}, {"branch": 2, "at": "q = (1/7, 1/3, 1/7)", "equivalent_wavevectors": 8, "frequency_cm-1": 41, "speed_km_per_s": 2.7, "lifetime_ps": 9.5, "percent_of_heat": 2.1}, {"branch": 1, "at": "q = (0, 1/3, 0)", "equivalent_wavevectors": 2, "frequency_cm-1": 19, "speed_km_per_s": 2.3, "lifetime_ps": 34, "percent_of_heat": 2.0}], "heat_capacity_weighted_anharmonic_linewidth_percent_of_frequency": 4.1, "cubic_forces_at_classical_thermal_displacements_percent_of_harmonic": 20, "four_phonon_percent_of_heat_carrying_phonons_scattering": 23, "tunnelling_percent_of_conductivity": 22}, "structure": {"cell": {"a": 6.389, "b": 13.036, "c": 7.177}, "sites": [["Li", "8g", 0.25, 0.0212, 0.25], ["Pd", "4c", 0.25, 0.25, 0.25], ["P", "8h", 0, 0.1399, 0.5549], ["O", "4e", 0, 0.25, 0.6554], ["O", "8h", 0, 0.0585, 0.7018], ["O", "16j", 0.2003, 0.1352, 0.4351]], "relaxed_in": "r²SCAN", "starting_structure": "a calculated one from the Materials Project"}, "ground_state": {"method": "r²SCAN", "program": "dft", "energy_above_hull_meV_per_atom": 7, "magnetic_order": "none"}, "notes_on_the_results": {"notes": ["The conductivity would be 30% higher without four-phonon scattering, and unchanged in the relaxation-time approximation.", "Our own correction for the longest sound waves, which phono3py's mesh samples poorly, gives 10% of the conductivity.", "The grains' walls are taken to scatter every phonon. The conductivity in grains includes 0.53 W/(m K) of tunnelling, which was calculated again with the walls' scattering added to the modes' widths. The values by axis within one grain include tunnelling.", "Tunnelling isn't calculated again for the mean values without four-phonon scattering and with one isotope of each element, but is held at 0.53 W/(m K).", "By the fitted force constants, the lowest optical mode at Γ is 79 cm⁻¹, with 60% of its kinetic energy on Pd and 33% on O (18% on O3 and 10% on O2); and the lowest mode of the waves that double the cell, at the zone-boundary point q = (0, 0, 1) ≡ (0, 1, 0), is 47 cm⁻¹, with 44% of its kinetic energy on Pd, 40% on O (23% on O3 and 12% on O2) and 14% on Li. A mode can be low because its atoms are heavy, so these shares needn't show which atom is held most loosely.", "At 600 K its phonons are strongly damped. Heat then also shifts their frequencies, which is left out, and can change the value by a third or more.", "A separate calculation of its harmonic spectrum, by frozen waves, found no imaginary mode at its own wavevectors.", "The remaining notes are on the crystal's structure and ground state.", "The crystal lies 7 meV per atom above another structure of this formula, one built by analogy with a form of Na₂PdP₂O₇, in space group Imma too but with its atoms arranged differently."]}, "run_times": {"this_property": ["Drawing of randomly displaced supercells: 2 s on 4 vCPUs (Intel Xeon).", "r²SCAN single point, 62 runs: from 10 s (72 atoms, 6 k-points) to 83 s (120 atoms, 12 k-points) on 16 vCPUs (Intel Xeon), summing to 31 min.", "r²SCAN DFPT permittivity and Born charges with their ground state (24 atoms, 75 k-points, further k-points of its own for the field's response): 46 s on 16 vCPUs (Intel Xeon).", "phono3py and FourPhonon, phonon Boltzmann transport with three-phonon scattering and randomly sampled four-phonon processes, after a fit of force constants to given forces (24 atoms, 294 three-phonon q-points): 5.9 min on 16 vCPUs (AMD EPYC).", "Together these used 10 vCPU-hours."]}}